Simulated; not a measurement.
{"formula": "ScZnGa2", "space_group": "Cmcm", "property": "orbital make-up of the electronic states", "method": {"name": "r²SCAN, with Löwdin's projections of the states", "program": "our DFT code", "known_error": "In our tests on 61 crystals, our DFT code and VASP agreed within 0.05 eV on a centre and 1 point on a share nine times in ten, but another choice of orbitals often changes a share by 10 to 60% of itself, and typically moves a centre by 0.1 eV, or by 0.3 for an early metal's d and 0.7 for a metal's p."}, "notes": ["Our DFT code projects the states on free atoms' orbitals, made orthogonal by Löwdin's method, and our own script averages over energy, so counts and shares are approximate.", "A shell's centre is the mean energy of the middle 80% of its filled states, over all its element's atoms, and its marks are the means around their 10% and 90% points. Its count includes its share of the bonds, so a formally empty shell has one too.", "In our tests against measurement (in arXiv:1505.05245 and arXiv:2007.11150), r²SCAN put the d states of Zn and Cd 1.6 to 3.2 eV too high.", "Energies are from the Fermi level, and states are counted down to −17 eV. A shell may have gaps between its marks, so its centre is a mean and needn't be a level. Weight in a distant band can pull a mark far out, and the centre too.", "Densities of states are of both spins, and are converged to about 5%, except beside narrow peaks and in dips. Those at the Fermi level are averaged over about 0.1 eV, so beside a steep edge they take in its tail.", "The rest of the states lies in shells that aren't named, such as most elements' outer s, or in no orbital, as between the atoms. Most metals' empty p shells aren't projected on, so their neighbours' counts and shares take in part of that weight.", "The d shell of Sc is wide enough to take in part of the neighbours' states, so its weight in the filled states and at the Fermi level can be too high."], "values": {"filled_shells": {"Sc 3d": {"electrons_per_atom": 2.0, "centre_eV": -1.92, "lower_mark_eV": -6.3, "upper_mark_eV": -0.2}, "Zn 3d": {"electrons_per_atom": 9.9, "centre_eV": -7.93, "lower_mark_eV": -8.2, "upper_mark_eV": -7.6}, "Ga 4s": {"electrons_per_atom": 1.2, "centre_eV": -6.91, "lower_mark_eV": -10.0, "upper_mark_eV": -2.2}, "Ga 4p": {"electrons_per_atom": 2.7, "centre_eV": -3.52, "lower_mark_eV": -8.1, "upper_mark_eV": -0.9}}, "states_at_the_fermi_level_per_eV_per_atom": 0.41, "mean_states_per_eV_per_atom_in_ranges_from_the_fermi_level": {"−1.5 to 0 eV": 0.37, "−0.3 to 0 eV": 0.41, "0 to 0.3 eV": 0.43, "0 to 1.5 eV": 0.47}, "shares_at_the_fermi_level_percent": {"Sc 3d": 53, "Ga 4p": 31, "Ga 4s": 7, "Zn 3d": 1, "the rest": 8}, "states_at_the_fermi_level_per_eV_per_atom_of_its_element": {"Sc 3d": 0.87, "Zn 3d": 0.019, "Ga 4s": 0.058, "Ga 4p": 0.26}}, "structure": {"cell": {"a": 4.071, "b": 10.359, "c": 6.467}, "sites": [["Sc", "4c", 0, 0.0741, 0.25], ["Zn", "4c", 0, 0.7896, 0.25], ["Ga", "8f", 0, 0.3816, 0.0512]], "relaxed_in": "r²SCAN", "starting_structure": "a calculated one from the Alexandria database"}, "ground_state": {"method": "r²SCAN", "program": "our DFT code", "energy_above_hull_meV_per_atom": 69, "magnetic_order": "none"}, "notes_on_the_results": {"notes": ["Within 1.5 eV of the Fermi level the density of states, per eV and atom and averaged over about 0.1 eV, is highest (0.73) at +1.45 eV. Within 1.5 eV of the Fermi level it is lowest (0.28) at −1.20 eV.", "The remaining notes are on the crystal's structure and ground state.", "The crystal lies 69 meV per atom above another structure of this formula, one from OQMD in space group P4/mmm."]}, "run_times": {"this_property": ["Our DFT code, r²SCAN single point with density of states (8 atoms, 486 k-points, 2,890-point k-mesh for the density of states): 16 s on 16 vCPUs (AMD EPYC)."]}}